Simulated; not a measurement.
{"step": "Al(N(CH3)2)3* + Ni(tmeda)Cl2* → Al(N(CH3)2)3Cl* + Ni(tmeda)Cl*", "abbreviations": {"tmeda": "tetramethylethylenediamine, C6H16N2"}, "face": "NiAl(100)", "about": "Part of a network of reactions for the thermal atomic layer deposition of NiAl on itself. The slab was cut from the crystal at rev-vdW-DF2's lattice (a = 2.881 Å), and is 8.6 Å thick, with its lowest 57% of atoms held and Al outermost. In rev-vdW-DF2 its surface energy is 26% above that of the lowest face that was tried, (110), at chemical potentials midway between those of the film's equilibria with its two neighbouring solids. In rev-vdW-DF2's tests of this slab with Cl, CO and an adatom, a finer k-mesh than the energies' moved an energy of adsorption by up to 0.02 eV (1.4%), a wider cell (where the site was the same) by 0.007 eV (0.4%), and more held layers by 0.03 eV (1.9%), where the percentages are of those energies' mean size.", "method": "Plane-wave PAW DFT in our DFT code. rev-vdW-DF2 made the structures and vibrations, from starts that learned potentials proposed, and r²SCAN+rVV10, optB88-vdW and RPBE are single points on those structures. optB88-vdW is close kin to rev-vdW-DF2, so their agreement shows little, and RPBE has no dispersion, so it binds large fragments too weakly. A star marks what is adsorbed. Each fragment is alone in its cell on a clean face, where a film that grows is crowded and rough. Energies are electronic, with no zero-point energy unless they say so. The slab is Al72Ni54, with its lowest 72 atoms held, in a cell of 1.49 nm² by 30 Å, with a dipole correction. Its k-mesh is 2×2 shifted for structures and 3×3 shifted for energies, which are extrapolated from a Gaussian smearing of 0.2 eV. Each energy had a search for lower electronic states. rev-vdW-DF2's also tested for a magnet, and the other methods have spin only where it found one. Wavenumbers are with the slab held still, so by the reduced mass the stretch of a bond to one of its atoms is too low, by up to about half where that atom is much the lighter. Reactants and products are each at their lowest found, and apart, from runs that aren't among those timed here. For a metal complex that any cycle doses, a whole silane, H2, O2, O3 and N2O, that is only among the forms in which it lands from the gas. Atoms count as bonded within 1.22 times the sum of their covalent radii plus 0.1 Å, and hollows of different stacking aren't told apart.", "search": "The learned potential PET-MAD began 54 scans and 120 guesses with the bonds half made, and refined the lowest, which it also tried at 72 other places. Another learned potential climbed from 32 copies of the lowest tops. DFT tried 2 of the lowest paths, and a lower one may exist. Moves between sites and conformers are taken to be faster than the step. One calculator jumped between all these structures, which is the likely cause of any warning on its trajectory's energy. This is a second and harder search, whose top is given in place of the first one's.", "known_errors": ["Against 15 barriers of small molecules on Ru, Rh, Ir and NiAl, derived from measurements (three are those of functionals that match molecular beams, one of them RPBE), the mean absolute error was 0.41 eV (46% of the mean size) in rev-vdW-DF2, 0.50 (55%) in r²SCAN+rVV10, 0.35 (39%) in optB88-vdW and 0.16 (18%) in RPBE. On average rev-vdW-DF2 put the 7 from the gas 0.56 eV (77%) too low, the 5 splittings on the surface 0.29 eV (31%) too low and the 3 recombinations 0.28 eV (22%) too high. In rev-vdW-DF2, 29 differences between them of over 0.2 eV (0.87 on average) were 58% off, and 86% had the right sign. So rev-vdW-DF2 missed our pass mark (0.2 eV and 25%, with differences under 50% off and 85% right in sign). RPBE met it. Trends between faces are barely tested. No measured case had a halogen, a precursor or a large ligand, or was on Mo or a silicide.", "In all 26 whole reactions that were checked against tabulated enthalpies (of metal halides, carbonyls and RuO₄), all four methods put the way from the gaseous precursor to the film too far uphill, by a mean 1.6 to 1.9 eV a molecule (47% to 57% of the mean size). Their spread doesn't show this error, and how it's shared among the steps is unknown.", "A random 162 steps were searched again on PET-MAD alone, about three times as hard and from another seed. In rev-vdW-DF2 its top was over 0.1 eV lower (about 14% of a typical barrier) in 24, and that much higher in 11. Only 10 of the lower ones were converged saddles that lead to the products, and those were at most 0.5 eV lower.", "As a test of the program alone, VASP made r²SCAN+rVV10 single points on the same structures for 1099 steps of smaller fragments without spin. Its barriers differed from our DFT code's by a mean 0.004 eV (0.6% of their mean size), and by at most 0.03."], "outcome": "The top is a saddle that was converged on DFT's forces, with a negative curvature along its mode. DFT relaxations from its two sides gave the structures before and after it. Those could stop at 0.05 eV/Å, so either may be a shelf and no true minimum.", "reaction_energy_eV": {"rev-vdW-DF2": -0.12, "r²SCAN+rVV10": -0.12, "optB88-vdW": -0.11, "RPBE": 0.15, "range": "0.27 eV, 216% of their mean size (0.01 eV without RPBE)", "signs": "differ, but only by RPBE's"}, "in_rev-vdW-DF2": {"apart": {"Al(N(CH3)2)3*": "Al to 3 Al; N to 1 Al (×2)", "Ni(tmeda)Cl2*": "Ni to 4 Al; N to 1 Al; Cl to 1 Al (×2)", "Al(N(CH3)2)3Cl*": "Al to 1 Al; N to 1 Al (×3)", "Ni(tmeda)Cl*": "Ni to 4 Al and 1 Ni; N to 1 Al; Cl to 1 Al"}, "along_the_path": {"before": {"eV_against_the_top_on_the_structures_mesh": -1.13, "parting_Ni29–Cl54_Å": 2.48, "forming_Al1–Cl54_Å": 3.85, "bonded": "Al to 3 Al; N to 1 Al (×2); Ni to 4 Al; Cl to 1 Al (×2)"}, "top": {"eV_against_the_top_on_the_structures_mesh": 0.0, "parting_Ni29–Cl54_Å": 3.63, "forming_Al1–Cl54_Å": 2.49, "bonded": "Al to 1 Al; N to 1 Al (×2); Ni to 4 Al; Cl to 2 Al; Cl to 1 Al"}, "after": {"eV_against_the_top_on_the_structures_mesh": -0.75, "parting_Ni29–Cl54_Å": 4.65, "forming_Al1–Cl54_Å": 2.22, "bonded": "N to 1 Al (×2); Ni to 4 Al; Cl to 1 Al (×2)"}}, "at_the_top": {"bonds_to_the_slab_Å": {"Al1–Al(s)": [2.88], "N6–Al(s)": [2.01], "N15–Al(s)": [2.08], "Ni29–Al(s)": [2.33, 2.46, 2.52, 2.58], "Cl54–Al(s)": [2.73, 2.77], "Cl55–Al(s)": [2.36]}, "own_bonds_Å": {"Al1–N6": 2.02, "C2–N6": 1.49, "N6–C7": 1.49, "Al1–N15": 1.98, "C11–N15": 1.49, "N15–C16": 1.48, "Al1–N24": 1.84, "C20–N24": 1.45, "N24–C25": 1.45, "Ni29–N34": 2.13, "C30–N34": 1.48, "N34–C35": 1.49, "N34–C39": 1.49, "C39–C42": 1.52, "C42–N45": 1.46, "N45–C46": 1.46, "N45–C50": 1.46, "Al1–Cl54": 2.49, "Ni29–Cl55": 2.4}, "bader_charge_e": -2.91, "bader_charges_e": {"Al1": 2.22, "C2": 0.27, "N6": -1.48, "C7": 0.25, "C11": 0.27, "N15": -1.49, "C16": 0.28, "C20": 0.35, "N24": -1.37, "C25": 0.36, "Ni29": -0.88, "C30": 0.28, "N34": -0.92, "C35": 0.29, "C39": 0.29, "C42": 0.32, "N45": -0.94, "C46": 0.33, "C50": 0.34, "Cl54": -0.85, "Cl55": -0.77}, "work_function_eV": {"clean": 4.24, "with_it": 3.28}, "largest_move_of_a_slab_atom_Å": 0.29, "structure_Å": "Al1 0.00 0.00 2.63; C2 2.07 2.07 2.87; H3 1.91 1.96 3.96; H4 3.12 2.38 2.71; H5 1.44 2.87 2.48; N6 1.81 0.78 2.18; C7 2.78 -0.19 2.75; H8 3.81 0.10 2.49; H9 2.69 -0.21 3.85; H10 2.58 -1.20 2.37; C11 -2.72 0.55 3.11; H12 -2.83 -0.52 2.93; H13 -3.67 1.06 2.85; H14 -2.52 0.71 4.18; N15 -1.61 1.11 2.29; C16 -1.50 2.52 2.70; H17 -1.38 2.61 3.79; H18 -2.41 3.08 2.41; H19 -0.65 3.04 2.22; C20 0.55 -1.52 5.07; H21 -0.29 -1.97 5.63; H22 1.39 -1.38 5.79; H23 0.88 -2.26 4.33; N24 0.19 -0.25 4.45; C25 -0.07 0.73 5.47; H26 -0.97 0.48 6.09; H27 -0.24 1.73 5.05; H28 0.78 0.82 6.18; Ni29 -4.26 -3.45 1.43; C30 -5.84 -4.54 3.58; H31 -6.27 -5.22 2.83; H32 -6.01 -4.96 4.59; H33 -6.33 -3.57 3.50; N34 -4.38 -4.39 3.33; C35 -3.81 -3.53 4.40; H36 -3.93 -4.03 5.38; H37 -2.75 -3.35 4.22; H38 -4.35 -2.57 4.42; C39 -3.78 -5.76 3.44; H40 -4.23 -6.36 2.63; H41 -4.11 -6.20 4.40; C42 -2.26 -5.81 3.32; H43 -1.99 -6.78 2.82; H44 -1.94 -5.03 2.62; N45 -1.52 -5.65 4.56; C46 -0.10 -5.46 4.28; H47 0.44 -5.27 5.22; H48 0.04 -4.60 3.61; H49 0.35 -6.36 3.79; C50 -1.70 -6.77 5.48; H51 -2.75 -6.91 5.74; H52 -1.15 -6.57 6.41; H53 -1.31 -7.73 5.06; Cl54 -0.95 -2.28 2.37; Cl55 -5.11 -1.38 2.27; Al(s) -0.05 -1.21 0.02; Al(s) 1.90 0.83 0.18; Al(s) -1.98 0.88 0.26; Al(s) -4.19 -1.24 0.10; Al(s) -2.15 -3.23 0.06; Al(s) -6.23 -3.29 -0.05; Al(s) -4.14 -5.28 -0.02"}}, "run_times": ["a search for a fragment's poses with the learned potential PET-MAD (154 atoms): 5,057 s on 16 vCPUs (Intel Xeon).", "a search for a step's saddles with the learned potential PET-MAD (181 atoms): 11,176 s on 16 vCPUs (AMD EPYC 9755).", "rev-vdW-DF2 search for a saddle and its ends in our DFT code, with the learned potential PET-MAD choosing the steps, 3 runs (181 atoms): 523 to 1,157 s each on 16 vCPUs (AMD EPYC).", "rev-vdW-DF2 relaxation of a slab in our DFT code (126 atoms): 69 s on 16 vCPUs (Intel Xeon).", "rev-vdW-DF2 single point on a slab in our DFT code, with a search for lower electronic states, 3 runs (126 to 181 atoms): 56 to 1,028 s each on 16 vCPUs (AMD EPYC, Intel Xeon).", "r²SCAN+rVV10 single point on a slab in our DFT code, with a search for lower electronic states, 2 runs (126 to 181 atoms): 329 to 351 s each on 16 vCPUs (AMD EPYC).", "optB88-vdW single point on a slab in our DFT code, with a search for lower electronic states, 2 runs (126 to 181 atoms): 133 to 435 s each on 16 vCPUs (AMD EPYC, Intel Xeon).", "RPBE single point on a slab in our DFT code, with a search for lower electronic states, 2 runs (126 to 181 atoms): 76 to 112 s each on 16 vCPUs (AMD EPYC).", "searches for saddles and their ends with a learned potential, and not DFT (181 atoms): 38 s on one shared H100.", "rev-vdW-DF2 force constants of an adsorbate by finite differences in our DFT code, 10 runs (181 atoms): 829 to 1,823 s each on 16 vCPUs (AMD EPYC, Intel Xeon)."]}